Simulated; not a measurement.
{"formula": "InAlO3", "space_group": "P6_3/mmc", "property": "point defect", "of": {"defect": "Cl on O's site", "site": ["O", "4f", "1/3", "2/3", 0.0917]}, "method": {"name": "HSE06 supercell at one k-point, with the atoms held where r²SCAN left them after a search in PBEsol, and corrected for its size", "program": "VASP 6.6.1, with our DFT code for the band gap and the permittivities, and pydefect 0.10.1 for the correction", "known_error": "Twenty donors' levels were 0.13 eV from measured ones on average, but the eight deeper than 0.1 eV were 0.3 off and the worst 1.2."}, "notes": ["Charges from +1 to −1 were calculated, in a supercell of 90 atoms whose images lie 9.8 Å apart. There, at one mean-value k-point, away from Γ, VASP relaxed eleven defect structures with PBEsol, and then, with r²SCAN, the best at each charge that the defect held. A relaxation stops, often at its first step in the second functional, once it is predicted to gain under 4 meV more in the first or 8 meV in the second, and that gain is counted. One that runs out of steps may have up to 50 meV left. The size correction (after Kumagai and Oba) uses a static permittivity of 8.9 to 11.7 by axis. Of two sites it is on the one that is lowest at a charge of +1, by 0.26 eV in PBEsol. Its other charges were started only there, and on another site its levels may differ.", "Only the nearest neighbours are listed, so longer bonds may be left out.", "The remaining notes are on the crystal's structure and ground state.", "The gap in r²SCAN is typically 20 to 30% too narrow, by our tests."], "caution": "Some of these results are doubtful; see the notes after them.", "structure": {"cell": {"a": 3.251, "c": 11.871}, "sites": [["In", "2a", 0, 0, 0], ["Al", "2c", "1/3", "2/3", 0.25], ["O", "2b", 0, 0, 0.25], ["O", "4f", "1/3", "2/3", 0.0917]], "relaxed_in": "r²SCAN", "starting_structure": "a calculated one from the Materials Project"}, "values": {"host_band_gap_eV": 4.05, "stable_charges": [1, 0], "transition_levels": [{"charges": "+1/0", "above_valence_band_eV": 4.01, "below_conduction_band_eV": 0.04, "kind": "shallow donor"}]}, "ground_state": {"method": "r²SCAN", "program": "our DFT code", "energy_above_hull_meV_per_atom": 32, "magnetic_order": "none"}, "notes_on_the_results": {"notes": ["VASP then ran HSE06 on two of the defect's structures and on the perfect cell, with the atoms held. Those are the states that were stable in r²SCAN or might become so, and the hybrid hasn't tested any other charge. The valence-band top is the perfect cell's highest level, moved by r²SCAN's step from its k-point to the true top, and the gap of 4.1 eV is HSE06's by our DFT code.", "As the Fermi level rises through the gap, the defect's charge goes from +1 to 0. (+1/0) is shallow: no deeper state of its electron was found, and a hydrogen-like model with a calculated band mass of 0.3 free-electron masses binds it by roughly 0.042 eV. No negative state was found to be stable in the gap.", "Counting from the valence-band top, the study from r²SCAN's energies, in the same gap, has (+1/0) shallow, about 0.042 eV from the conduction-band bottom by a hydrogen-like model.", "At a charge of +1, it has 1 Al at 2.23 Å, 3 In at 2.46 Å and 3 O at 2.70 Å, where O had 1 Al at 1.88 Å, 3 In at 2.17 Å and 3 O at 2.66 Å.", "In HSE06 some of the charge is in a band at a charge of 0, so that state is left out.", "At a charge of −1 the extra electrons spread widely from each of the search's usual starting structures that settled in PBEsol, whose conduction band lies too low. So four distorted starting structures were relaxed again at a k-point where that band lies 1.21 eV higher. None gave a settled structure with those electrons localised in the gap. A DX centre isn't ruled out.", "These further numbers aren't settled. A state at a charge of 0 isn't counted, since some of the charge is in a band. If it is counted, then by HSE06's own states, at +1 and 0, (+1/0) lies 0.43 eV inside the conduction band. The energy of so spread an electron depends on the cell. At its one k-point, the perfect crystal's lowest empty level lies 0.73 eV above the conduction-band bottom, and the electron gains up to 0.13 eV by exchange with itself.", "A shallow level's depth isn't the hybrid's own, since the model takes its mass and permittivity from the study in r²SCAN. HSE06 often makes so wide a gap too narrow, by a few tenths of an eV or, in the widest, by over 2 eV, so levels may lie further from one edge or both than is given, and one just inside the true gap may be missed.", "The remaining notes are on the crystal's structure and ground state.", "An estimate puts this formula's other structure higher. It rests on a stored DFT result in our DFT code's r²SCAN+rVV10, shifted by a fit to the scale of our DFT code's r²SCAN. Only the shift depends on a structure that a learned potential relaxed."]}, "run_times": {"this_property": ["Our DFT code, r²SCAN single point (10 atoms, 98 k-points): 3 s on 4 vCPUs (AMD EPYC 9R45).", "Our DFT code, HSE06 single point with band energies (10 atoms, 72 k-points, bands at 1 k-point): 7 s on 16 vCPUs (AMD EPYC).", "Our DFT code, r²SCAN single point with band energies (10 atoms, 243 k-points, bands at 4 k-points): 6 s on 4 vCPUs (AMD EPYC 7R13).", "Our DFT code, r²SCAN DFPT Γ-point phonons, permittivity and Born charges with their ground state (10 atoms, 98 k-points, further k-points of its own for the field's response): 20 s on 4 vCPUs (AMD EPYC 9R45).", "pydefect, finite-size charge corrections, 12 runs: 2 to 3 s each on 4 vCPUs, summing to 26 s.", "Its runs, timed or not, include those on the perfect crystal, and the semilocal search for the defect's structures."]}}